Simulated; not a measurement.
{"formula": "CdCO3", "space_group": "R-3c", "property": "the elastic constants, and the bulk, shear and Young's moduli, in a hybrid", "method": {"name": "small strains in a hybrid, starting from the crystal as relaxed in r²SCAN0", "program": "dft", "run_in": "r²SCAN0", "as_run": ["The DFT code strained the relaxed crystal in r²SCAN0. Its stresses are corrected for a coarse k-mesh by runs of r²SCAN."], "by_quantity": ["bulk modulus: r²SCAN0, Hill's mean"], "in_general": "The crystal is strained slightly along each independent direction, in the hybrid that relaxed it and its own magnetic order. Each cell's atoms are relaxed on a coarse k-mesh, and r²SCAN's change of stress on a fine one corrects for that, except in a magnetic or correlated insulator, or where a strain nearly closes r²SCAN's gap. The moduli are Hill's means at 0 K. The DFT code relaxes the crystal and each strained cell's atoms, and gives the stresses. Our own scripts combine them and fit the constants."}, "notes": ["The DFT code strained the relaxed crystal in r²SCAN0. Its stresses are corrected for a coarse k-mesh by runs of r²SCAN."], "structure": {"cell": {"a": 4.91, "c": 16.274}, "sites": [["Cd", "6b", 0, 0, 0], ["C", "6a", 0, 0, 0.25], ["O", "18e", 0.2597, 0, 0.25]], "relaxed_in": "r²SCAN0", "starting_structure": "a measured one from the Crystallography Open Database"}, "values": {"bulk_modulus_in_GPa": 112, "shear_modulus_in_GPa": 39, "Young's_modulus_in_GPa": 104}, "notes_on_the_results": {"notes": ["Elastic constants in GPa (atoms relaxed under strains of about 1%, x along a and y in the plane of a and b): C₁₁ = 204, C₁₂ = 105, C₁₃ = 85.0, C₃₃ = 113, C₄₄ = 38.6, C₁₄ = 16.5.", "A polycrystal, by Hill's mean: bulk modulus 112 GPa, shear modulus 38.5 GPa, Young's modulus 104 GPa, Poisson's ratio 0.35.", "Held at the hybrid's lattice and not its own, and with its atoms relaxed, r²SCAN gives a bulk modulus of 115 GPa and a shear modulus of 36.5 GPa."]}, "run_times": {"this_calculation": ["r²SCAN relaxation in a fixed cell for the elastic constants (10 atoms, 196 k-points, 4 steps): 18 s on 4 vCPUs (Intel Xeon).", "r²SCAN relaxation in a fixed cell for the elastic constants, 4 runs (10 atoms, 196 k-points): from 10 s (5 steps) to 30 s (4 steps) on 16 vCPUs (AMD EPYC), summing to 63 s.", "r²SCAN0 relaxation in a fixed cell for the elastic constants, 4 runs (10 atoms, 25 k-points): from 41 s (3 steps) to 2.0 min (4 steps) on 16 vCPUs (AMD EPYC), summing to 4.2 min.", "r²SCAN single point for the elastic constants, 8 runs (10 atoms): from 3 s (25 k-points) to 9 s (196 k-points) on 4 vCPUs (Intel Xeon), summing to 46 s.", "Together these used 88 vCPU-minutes."]}}